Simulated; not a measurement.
{"step": "N(CH3)2* → CH3NCH2* + H*", "covered_by": "N*, 9 in the cell, or 5.9 a nm²", "face": "NbSi₂(10-12)", "about": "Part of a network of reactions for the thermal atomic layer deposition of NbSi2 on itself. The slab was cut from the crystal at rev-vdW-DF2's lattice (a = 4.810, c = 6.607 Å), and is 7.6 Å thick, with its lowest 52% of atoms held and Si outermost. In rev-vdW-DF2 it had the lowest surface energy, by only 1 to 3%, of 24 endings of 6 low-index faces that aren't polar, each in its smallest cell, at chemical potentials midway between those of the film's equilibria with its two neighbouring solids. In rev-vdW-DF2's tests of this slab with Cl, CO and an adatom, a finer k-mesh than the energies' moved an energy of adsorption by up to 0.006 eV (0.5%), a wider cell (where the site was the same) by 0.01 eV (1.0%), and more held layers by 0.03 eV (2.5%), where the percentages are of those energies' mean size.", "method": "Plane-wave PAW DFT in our DFT code. rev-vdW-DF2 made the structures and vibrations, from starts that learned potentials proposed, and r²SCAN+rVV10, optB88-vdW and RPBE are single points on those structures. optB88-vdW is close kin to rev-vdW-DF2, so their agreement shows little. RPBE has no dispersion, so it binds large fragments too weakly, to the slab and to each other. A star marks what is adsorbed. Energies are electronic, with no zero-point energy unless they say so. PET-MAD ran with D3 dispersion. The slab is Nb27Si60, with its lowest 45 atoms held, in a cell of 1.53 nm² by 25 Å, with a dipole correction. Its k-mesh is 2×2 shifted for structures and 3×3 shifted for energies, which are extrapolated from a Gaussian smearing of 0.2 eV. Each energy had a search for lower electronic states. rev-vdW-DF2's also tested for a magnet, and the other methods have spin only where it found one. In a bond or a structure the slab's atoms are marked (s) and the layer's (l), and z is from the slab's highest atom under the layer alone. Atoms count as bonded within 1.22 times the sum of their covalent radii plus 0.1 Å, and hollows of different stacking aren't told apart. Wavenumbers are with the slab held still, so by the reduced mass the stretch of a bond to one of its atoms is too low, by up to about half where that atom is much the lighter. The layer is held still too, so the stretch of a heavy atom's bond to one of its light atoms can be several times too low. The layer's copies are spectators, and whatever the equation names is added to them. Every structure has that same count, which stay whole on the slab but are arranged anew, and its energy is taken against the layer alone, as its own search arranged it, which needn't be the lowest way. What is added can squeeze the spectators into the rest of a small cell, which can cost more than on a wide face at this coverage. Only a metal atom that is added, bare or in a complex, may bond to spectators, and not if one of its ligands is their like. Any other bond to one counts as another species, and so as another step. Whether such a layer would form, or last at a process's temperature, isn't tested here. Each reactant and product is at its lowest found, in a cell of its own with the whole layer.", "the_layer_alone_in_rev-vdW-DF2": {"copies_by_their_bonds": {"N to 2 Nb and 1 Si": 4, "N to 1 Nb and 2 Si": 3, "N to 1 Nb and 3 Si": 2}, "it_rebuilds_the_face": "It moves atoms of the slab by up to about 1.0 Å."}, "search": "The learned potential PET-MAD began 18 scans and 40 guesses with the bonds half made, tried tops in 64 further arrangements of the spectators, and refined the lowest. DFT tried 3 of its lowest paths, and a lower one may exist. Moves between sites, of the spectators too, are taken to be faster than the step.", "known_errors": ["Against 15 barriers of small molecules on Ru, Rh, Ir and NiAl, derived from measurements (three are those of functionals that match molecular beams, one of them RPBE), the mean absolute error was 0.41 eV (46% of the mean size) in rev-vdW-DF2, 0.50 (55%) in r²SCAN+rVV10, 0.35 (39%) in optB88-vdW and 0.16 (18%) in RPBE. On average rev-vdW-DF2 put the 7 from the gas 0.56 eV (77%) too low, the 5 splittings on the surface 0.29 eV (31%) too low and the 3 recombinations 0.28 eV (22%) too high. In rev-vdW-DF2, 29 differences between them of over 0.2 eV (0.87 on average) were 58% off, and 86% had the right sign. So rev-vdW-DF2 missed our pass mark (0.2 eV and 25%, with differences under 50% off and 85% right in sign). RPBE met it. Trends between faces are barely tested. No measured case had a halogen, a precursor or a large ligand, or was on Mo or a silicide.", "That check is of clean faces. Among spectators only two values were checked, water's binding among O on Ru and CO's barrier to burning among O on Rh (with 0.44 of a layer, against the measured 0.5), and the mean absolute error was 0.18 eV (20% of the mean size) in rev-vdW-DF2, 0.33 (37%) in r²SCAN+rVV10, 0.18 (21%) in optB88-vdW and 0.27 (30%) in RPBE. These are too few for a pass.", "A lower arrangement may exist. A fragment that is no step's reactant has seldom had such a start.", "Of 161 random states and tops on covered faces, a search twice as long from another seed found one lower by over 0.1 eV for 29 (18%), by 1.12 eV at most, and only a higher one for 25. It found one for 1 of the 2 that had none.", "In 14 random cases with no spin in the narrower cells, VASP's r²SCAN+rVV10 gave the saddles' heights over their two ends within 0.008 eV of this program's on average (1.0% of their mean size), and 0.04 eV at worst."], "outcome": "The top is a saddle that was converged on DFT's forces, with a negative curvature along its mode. DFT relaxations from its two sides gave the structures before and after it. Those could stop at 0.05 eV/Å, so either may be a shelf and no true minimum.", "top_above_the_reactants_eV": {"covered": {"rev-vdW-DF2": 1.33, "r²SCAN+rVV10": 1.47, "optB88-vdW": 1.25, "RPBE": 1.11, "range": "0.36 eV, 28% of their mean size (0.22 eV without RPBE)"}, "clean": {"rev-vdW-DF2": 1.36, "r²SCAN+rVV10": 1.52, "optB88-vdW": 1.45, "RPBE": 1.46}}, "top_above_the_products_eV": {"covered": {"rev-vdW-DF2": 1.26, "r²SCAN+rVV10": 1.6, "optB88-vdW": 1.2, "RPBE": 0.98, "range": "0.62 eV, 49% of their mean size (0.40 eV without RPBE)"}, "clean": {"rev-vdW-DF2": 1.09, "r²SCAN+rVV10": 1.24, "optB88-vdW": 1.17, "RPBE": 1.08}}, "reaction_energy_eV": {"covered": {"rev-vdW-DF2": 0.07, "r²SCAN+rVV10": -0.13, "optB88-vdW": 0.06, "RPBE": 0.13, "range": "0.26 eV, of values near zero (0.20 eV without RPBE)", "signs": "differ"}, "clean": {"rev-vdW-DF2": 0.27, "r²SCAN+rVV10": 0.28, "optB88-vdW": 0.28, "RPBE": 0.38}}, "rise_of_the_top_from_the_clean_face_eV": {"r²SCAN+rVV10": -0.1, "optB88-vdW": -0.23, "RPBE": -0.28, "signs": "too near zero to tell"}, "rates": {"about": "By transition-state theory, at kT/h over the highest in free energy of the top and the two sides, with no tunnelling, diffusion or count of equivalent paths. Where two fragments meet, a constant is per site, and is to be multiplied by both coverages. The adsorbate's atoms vibrate harmonically on a rigid slab, with imaginary modes and those under 50 cm⁻¹ raised to that, which understates the entropy of what is loosely bound. They leave out the layer's own vibrations and the entropy of its arrangements.", "°C": [200, 300, 400], "forward": {"rev-vdW-DF2_zero_point_change_to_the_top_eV": -0.17, "rev-vdW-DF2_prefactor_over_the_top_at_300_°C_per_s": "2.1e+13", "log10_rate_constant_per_s": {"rev-vdW-DF2": [0.9, 3.1, 4.7], "r²SCAN+rVV10": [-0.6, 1.9, 3.6], "optB88-vdW": [1.7, 3.8, 5.3], "RPBE": [3.2, 5.1, 6.3], "range": [3.8, 3.2, 2.7], "range_without_RPBE": [2.3, 1.9, 1.7]}}, "backward": {"rev-vdW-DF2_zero_point_change_to_the_top_eV": -0.04, "rev-vdW-DF2_prefactor_over_the_top_at_300_°C_per_s": "4.4e+13", "log10_rate_constant_per_s": {"rev-vdW-DF2": [0.5, 2.9, 4.5], "r²SCAN+rVV10": [-3.1, -0.1, 2.0], "optB88-vdW": [1.3, 3.5, 5.1], "RPBE": [3.6, 5.4, 6.7], "range": [6.7, 5.5, 4.7], "range_without_RPBE": [4.4, 3.6, 3.1]}}}, "in_rev-vdW-DF2": {"apart": {"N(CH3)2*": "N to 1 Nb and 1 Si", "CH3NCH2*": "C to 1 Si; N to 1 Nb and 1 Si", "H*": "H to 1 Si"}, "along_the_path": {"before": {"eV_against_the_top_on_the_structures_mesh": -0.9, "parting_C1–H3_Å": 1.11, "bonded": "N to 1 Si"}, "top": {"eV_against_the_top_on_the_structures_mesh": 0.0, "parting_C1–H3_Å": 1.76, "bonded": "H to 1 Si; N to 1 Si"}, "after": {"eV_against_the_top_on_the_structures_mesh": -0.08, "parting_C1–H3_Å": 2.6, "bonded": "H to 1 Si; N to 1 Si"}}, "at_the_top": {"bonds_to_the_slab_Å": {"H3–Si(s)": [1.61], "N5–Si(s)": [1.86]}, "own_bonds_Å": {"C1–H2": 1.09, "C1–H4": 1.09, "C1–N5": 1.32, "N5–C6": 1.47, "C6–H7": 1.1, "C6–H8": 1.1, "C6–H9": 1.1}, "bader_charge_e": -0.81, "bader_charges_e": {"C1": 0.52, "H2": 0.07, "H3": -0.49, "H4": 0.07, "N5": -1.38, "C6": 0.3, "H7": 0.03, "H8": 0.04, "H9": 0.04}, "work_function_eV": {"the_layer_alone": 4.83, "with_it": 4.2}, "wavenumbers_cm-1": "247i 70 93 122 231 277 337 509 524 676 752 919 964 1069 1092 1216 1290 1389 1431 1432 1445 1521 2931 3008 3021 3037 3128", "to_the_nearest_spectators_Å": ["H2–N(l) 2.61", "H3–N(l) 2.70", "N5–N(l) 2.90"], "structure_Å": "C1 0.00 0.00 1.99; H2 0.90 0.36 1.49; H3 -0.86 1.32 1.20; H4 -0.20 0.36 3.01; N5 -0.56 -1.13 1.58; C6 -1.60 -1.74 2.42; H7 -1.29 -1.70 3.47; H8 -2.56 -1.21 2.30; H9 -1.73 -2.79 2.12; Si(s) -1.22 2.36 0.03; Si(s) -0.75 -1.42 -0.25; N(l) 2.62 0.07 -0.45; N(l) -2.92 2.27 -0.26; N(l) -0.58 -3.25 -0.40"}}, "doubts": ["Some of these results are doubtful; see the notes after them."], "notes_on_the_results": {"doubts": ["N(CH3)2*, with the layer, moves an atom of the slab by about 1.05 Å, so it doesn't simply lie on the face as that was cut.", "CH3NCH2*, with the layer, moves an atom of the slab by about 1.05 Å, so it doesn't simply lie on the face as that was cut.", "H*, with the layer, moves an atom of the slab by about 1.03 Å, so it doesn't simply lie on the face as that was cut.", "The top, with the layer, moves an atom of the slab by about 1.08 Å, so it doesn't simply lie on the face as that was cut.", "In rev-vdW-DF2 the minimum just after the top is shallow, and lies about 1.18 eV above the products' own states. The way on from there wasn't followed, so the barrier may be too low."]}, "run_times": ["a search for a fragment's layers with the learned potential PET-MAD (111 atoms): 4,624 s on 16 vCPUs (AMD EPYC).", "anneals by molecular dynamics, and relaxations with a learned potential, and not DFT (96 atoms): 136 s on one shared H100.", "relaxations with a learned potential, and not DFT (96 atoms): 2 s on one shared H100.", "rev-vdW-DF2 relaxation of a slab in our DFT code, 5 runs (96 atoms): 67 to 128 s each on 16 vCPUs (AMD EPYC).", "rev-vdW-DF2 single point on a slab in our DFT code, with a search for lower electronic states, 4 runs (96 to 105 atoms): 32 to 508 s each on 16 vCPUs (AMD EPYC, Intel Xeon).", "a search for a fragment's poses with the learned potential PET-MAD (96 atoms): 576 s on 16 vCPUs (AMD EPYC).", "a search for a step's saddles with the learned potential PET-MAD, 2 runs (96 to 105 atoms): 660 to 1,755 s each on 16 vCPUs (Intel Xeon).", "a search for a fragment's poses among spectators with the learned potential PET-MAD (105 atoms): 1,122 s on 16 vCPUs (Intel Xeon).", "rev-vdW-DF2 search for a saddle and its ends in our DFT code, with the learned potential PET-MAD choosing the steps (105 atoms): 1,161 s on 16 vCPUs (Intel Xeon).", "r²SCAN+rVV10 single point on a slab in our DFT code, with a search for lower electronic states, 2 runs (96 to 105 atoms): 160 to 176 s each on 16 vCPUs (AMD EPYC).", "optB88-vdW single point on a slab in our DFT code, with a search for lower electronic states, 2 runs (96 to 105 atoms): 45 to 76 s each on 16 vCPUs (AMD EPYC, Intel Xeon).", "RPBE single point on a slab in our DFT code, with a search for lower electronic states, 2 runs (96 to 105 atoms): 42 to 46 s each on 16 vCPUs (AMD EPYC).", "rev-vdW-DF2 force constants of an adsorbate by finite differences in our DFT code, 2 runs (105 atoms): 688 to 773 s each on 16 vCPUs (Intel Xeon)."]}